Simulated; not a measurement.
{"formula": "KLiInCl3", "space_group": "P2_1/m", "property": "orbital make-up of the electronic states", "method": {"name": "r²SCAN+rVV10, with Löwdin's projections of the states", "program": "our DFT code", "known_error": "In our tests on 61 crystals, our DFT code and VASP agreed within 0.05 eV on a centre and 1 point on a share nine times in ten, but another choice of orbitals often changes a share by 10 to 60% of itself, and typically moves a centre by 0.1 eV, or by 0.3 for an early metal's d and 0.7 for a metal's p."}, "notes": ["Our DFT code projects the states on free atoms' orbitals, made orthogonal by Löwdin's method, and our own script averages over energy, so counts and shares are approximate.", "A shell's centre is the mean energy of the middle 80% of its filled states, over all its element's atoms, and its marks are the means around their 10% and 90% points. Its count includes its share of the bonds, so a formally empty shell has one too.", "Energies are from the valence-band top, and states are counted down to −17 eV. A shell may have gaps between its marks, so its centre is a mean and needn't be a level. Weight in a distant band can pull a mark far out, and the centre too.", "The shares of the highest filled and the lowest empty state are means over any states that are degenerate with them. Those within 0.3 eV can differ, since a flatter band nearby can outweigh that state.", "The rest of the states lies in shells that aren't named, such as most elements' outer s, or in no orbital, as between the atoms. Most metals' empty p shells aren't projected on, so their neighbours' counts and shares take in part of that weight.", "These states are calculated without spin–orbit coupling, which would split In 5p.", "The remaining notes are on the crystal's structure and ground state.", "The gap of a halide in r²SCAN+rVV10 is typically 25 to 35% too narrow, by our tests."], "values": {"filled_shells": {"K 3p": {"electrons_per_atom": 6.0, "centre_eV": -12.62, "lower_mark_eV": -12.7, "upper_mark_eV": -12.5}, "In 5s": {"electrons_per_atom": 1.8, "centre_eV": -1.92, "lower_mark_eV": -4.5, "upper_mark_eV": -0.1}, "In 5p": {"electrons_per_atom": 0.9, "centre_eV": null, "lower_mark_eV": null, "upper_mark_eV": -0.2}, "Cl 3p": {"electrons_per_atom": 5.7, "centre_eV": -2.54, "lower_mark_eV": -3.6, "upper_mark_eV": -1.7}}, "shares_within_0.3_eV_of_the_valence_band_top_percent": {"In 5s": 51, "Cl 3p": 37, "In 5p": 10, "the rest": 2}, "shares_within_0.3_eV_of_the_conduction_band_bottom_percent": {"In 5p": 78, "Cl 3p": 11, "In 5s": 1, "the rest": 9}, "shares_of_the_highest_filled_state_percent": {"In 5s": 48, "Cl 3p": 40, "In 5p": 11, "the rest": 1}, "shares_of_the_lowest_empty_state_percent": {"In 5p": 79, "Cl 3p": 12, "the rest": 10}}, "structure": {"cell": {"a": 9.14, "b": 4.032, "c": 9.222, "beta": 89.81}, "sites": [["K", "2e", 0.1751, 0.25, 0.131], ["Li", "2e", 0.5812, 0.25, 0.1049], ["In", "2e", 0.2052, 0.25, 0.5967], ["Cl", "2e", 0.5459, 0.25, 0.8453], ["Cl", "2e", 0.8326, 0.25, 0.132], ["Cl", "2e", 0.9054, 0.25, 0.6308]], "relaxed_in": "r²SCAN+rVV10", "starting_structure": "a calculated one from the Alexandria database"}, "ground_state": {"method": "r²SCAN+rVV10", "program": "our DFT code", "energy_above_hull_meV_per_atom": 66, "magnetic_order": "none"}, "notes_on_the_results": {"notes": ["Part of In 5p lies far down, among the s bands, which pull its lower mark down to −14.8 eV, and can pull its centre too, which comes out at −4.13 eV, so neither is given as a value.", "The highest energy at which K 3p holds most of the states is −12.49 eV, and the next band begins 7.80 eV above that."]}, "run_times": {"this_property": ["Our DFT code, r²SCAN+rVV10 single point with density of states (12 atoms, 54 k-points, 504-point k-mesh for the density of states): 42 s on 16 vCPUs (Intel Xeon)."]}}